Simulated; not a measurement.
{"formula": "Li3HF2", "space_group": "P3m1", "property": "relaxed structure and formation energy", "method": {"name": "r²SCAN", "program": "dft", "known_error": "On oxides and halides in our tests, it missed measured formation enthalpies by 0.07 eV per atom and volumes by 1% on average. Its competing phases and elements may have used any of our builds. Put on one zero, their energies agreed within 0.13 meV per atom in nine of ten, but about one magnetic run in fifty ended in another state."}, "notes": ["A learned potential took the relaxation's first steps, and DFT finished it. No distortion of lower symmetry was looked for, except any that an order of spins or orbitals brings, so the crystal may be unstable against one.", "The hull is built from a list of measured and predicted phases of these elements, in the same method. Most of those were relaxed by a learned potential and then loosely by DFT, which in a few left the potential's cell as it was.", "A label such as Li1 counts that element's sites, in the structure's order.", "The formation energy is relative to bcc Li, H₂ molecules and F₂ molecules.", "Our list of phases has no other structure of this formula, so none was compared.", "The gap in r²SCAN is typically 20 to 30% too narrow, by our tests."], "values": {"formation_energy_eV_per_atom": -2.218, "energy_above_hull_meV_per_atom": 53, "cohesive_energy_eV_per_atom": 3.69, "band_gap_eV": 5.28, "gap_is_direct": false, "least_direct_gap_eV": 6.3, "density_g_per_cm3": 1.66, "volume_Å3_per_atom": 9.94, "magnetic_order": "none", "dimensions_of_bonding": 3, "is_polar": true, "nearest_neighbours_Å": {"Li–F": 1.85, "Li–H": 1.86}, "neighbours": {"Li1": "3 F at 1.86 Å and 1 H at 1.89 Å [LiF₃H tetrahedron]", "Li2": "1 F at 1.85 Å and 3 H at 1.86 Å [LiFH₃ tetrahedron]", "Li3": "4 F at 1.86 Å [LiF₄ tetrahedron]", "H": "4 Li (3 at 1.86 and 1 at 1.89 Å)", "F1": "4 Li (1 at 1.85 and 3 at 1.86 Å)", "F2": "4 Li at 1.86 Å"}, "shortest_distances_of_other_pairs_Å": {"Li–Li": 3.03}, "lowest_mixture_of_other_formulas": [{"formula": "LiF", "space_group": "Fm-3m", "share_of_atoms": 0.667, "formation_energy_eV_per_atom": -3.171, "structure_is_from": "the Materials Project"}, {"formula": "LiH", "space_group": "Fm-3m", "share_of_atoms": 0.333, "formation_energy_eV_per_atom": -0.468, "structure_is_from": "the Materials Project"}], "energy_above_that_mixture_meV_per_atom": 53}, "structure": {"cell": {"a": 3.036, "c": 7.477}, "sites": [["Li", "1a", 0, 0, 0], ["Li", "1b", "1/3", "2/3", 0.3372], ["Li", "1c", "2/3", "1/3", 0.6674], ["H", "1a", 0, 0, 0.2524], ["F", "1b", "1/3", "2/3", 0.5849], ["F", "1c", "2/3", "1/3", 0.9156]], "relaxed_in": "r²SCAN", "before_relaxation": {"source": "a calculated one from the Alexandria database", "space_group": "P3m1", "cell": {"a": 3.093, "c": 7.589}, "sites": [["Li", "1a", 0, 0, 0], ["Li", "1b", "1/3", "2/3", 0.3318], ["Li", "1c", "2/3", "1/3", 0.6643], ["H", "1a", 0, 0, 0.2497], ["F", "1b", "1/3", "2/3", 0.5808], ["F", "1c", "2/3", "1/3", 0.9149]]}}, "notes_on_the_results": {"notes": ["Through its 1 H and 3 F, Li1 shares corners with 12 Li (Li–F/H–Li 109 to 110°). Through its 3 H and 1 F, Li2 shares corners with 12 Li (Li–F/H–Li 109 to 110°). Through its 4 F, Li3 shares corners with 12 Li (Li–F–Li 109 to 110°).", "The relaxed crystal is itself among the listed phases, one from Alexandria.", "No moments survive from a start with parallel spins.", "The band gap is indirect, from H to A. The least direct gap lies at L."]}, "run_times": {"relaxation_and_ground_state": ["The learned potential PET-MAD, first guess at the structure, which DFT may not use (6 atoms): 13 s on 4 vCPUs (AMD EPYC).", "r²SCAN single point, 2 runs (6 atoms): 7 s (144 k-points, spin-polarised) and 7 s (576 k-points) on 4 vCPUs (Intel Xeon).", "r²SCAN relaxation (6 atoms, 144 k-points, 5 steps): 8 s on 4 vCPUs (Intel Xeon).", "r²SCAN single point with band energies, 3 runs (6 atoms, 144 k-points): from 4 s (bands at 7 k-points) to 10 s (bands at 140 k-points) on 4 vCPUs (Intel Xeon), summing to 21 s.", "Together these used 3.7 vCPU-minutes."]}}